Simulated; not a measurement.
{"fragment": "SiHCl3", "formula": "SiHCl3", "covered_by": "(Cp)*, 7 in the cell, or 3.9 a nm²", "abbreviations": {"Cp": "cyclopentadienyl, C5H5"}, "face": "C54-TiSi₂(111)", "about": "Part of a network of reactions for the thermal atomic layer deposition of TiSi2 on itself. The slab was cut from the crystal at rev-vdW-DF2's lattice (a = 4.805, b = 8.267, c = 8.541 Å), and is 6.9 Å thick, with its lowest 42% of atoms held and Si outermost. In rev-vdW-DF2 it had the lowest surface energy of 26 endings of 9 low-index faces that aren't polar, each in its smallest cell, at chemical potentials midway between those of the film's equilibria with its two neighbouring solids. In rev-vdW-DF2's tests of this slab with Cl, CO and an adatom, a finer k-mesh than the energies' moved an energy of adsorption by up to 0.01 eV (1.1%), a wider cell (where the site was the same) by 0.006 eV (0.5%), and more held layers by 0.04 eV (3.5%), where the percentages are of those energies' mean size. The film is taken to be this form of the crystal, though it may grow in another, or be amorphous.", "method": "Plane-wave PAW DFT in our DFT code. rev-vdW-DF2 made the structures and vibrations, from starts that learned potentials proposed, and r²SCAN+rVV10, optB88-vdW and RPBE are single points on those structures. optB88-vdW is close kin to rev-vdW-DF2, so their agreement shows little. RPBE has no dispersion, so it binds large fragments too weakly, to the slab and to each other. A star marks what is adsorbed. Energies are electronic, with no zero-point energy unless they say so. PET-MAD ran with D3 dispersion. The slab is Ti32Si64, with its lowest 40 atoms held, in a cell of 1.82 nm² by 27.5 Å, with a dipole correction. Its k-mesh is 2×2 shifted for structures and 2×2 shifted for energies, which are extrapolated from a Gaussian smearing of 0.2 eV. Each energy had a search for lower electronic states. rev-vdW-DF2's also tested for a magnet, and the other methods have spin only where it found one. In a bond or a structure the slab's atoms are marked (s) and the layer's (l), and z is from the slab's highest atom under the layer alone. Atoms count as bonded within 1.22 times the sum of their covalent radii plus 0.1 Å, and hollows of different stacking aren't told apart. Wavenumbers are with the slab held still, so by the reduced mass the stretch of a bond to one of its atoms is too low, by up to about half where that atom is much the lighter. The layer is held still too, so the stretch of a heavy atom's bond to one of its light atoms can be several times too low. The layer's copies are spectators, and whatever the equation names is added to them. Every structure has that same count, which stay whole on the slab but are arranged anew, and its energy is taken against the layer alone, as its own search arranged it, which needn't be the lowest way. What is added can squeeze the spectators into the rest of a small cell, which can cost more than on a wide face at this coverage. Only a metal atom that is added, bare or in a complex, may bond to spectators, and not if one of its ligands is their like. Any other bond to one counts as another species, and so as another step. Whether such a layer would form, or last at a process's temperature, isn't tested here.", "the_layer_alone_in_rev-vdW-DF2": {"copies_by_their_bonds": {"C to 1 Si": 6, "C to 1 Si and 1 Ti; H to 1 Ti": 1}}, "known_errors": ["Against 9 binding energies of H, O and small molecules on Ru, Rh and Ir, derived from measurements, the mean absolute error was 0.33 eV (29% of the mean size) in rev-vdW-DF2, 0.49 (43%) in r²SCAN+rVV10, 0.33 (29%) in optB88-vdW and 0.29 (25%) in RPBE. In rev-vdW-DF2, all of them were too strong. RPBE's error is mostly that of NH₃ and two alkanes, which it binds too weakly or not at all. In rev-vdW-DF2, 7 differences between them of over 0.2 eV (0.61 on average) were 25% off, and 100% had the right sign. So rev-vdW-DF2 missed our pass mark (0.2 eV and 25%, with differences under 50% off and 85% right in sign). Trends between faces are barely tested. No measured case had a halogen, a precursor or a large ligand, or was on Mo or a compound.", "That check is of clean faces. Among spectators only two values were checked, water's binding among O on Ru and CO's barrier to burning among O on Rh (with 0.44 of a layer, against the measured 0.5), and the mean absolute error was 0.18 eV (20% of the mean size) in rev-vdW-DF2, 0.33 (37%) in r²SCAN+rVV10, 0.18 (21%) in optB88-vdW and 0.27 (30%) in RPBE. These are too few for a pass.", "A lower arrangement may exist. A fragment that is no step's reactant has seldom had such a start.", "Of 161 random states and tops on covered faces, a search twice as long from another seed found one lower by over 0.1 eV for 29 (18%), by 1.12 eV at most, and only a higher one for 25. It found one for 1 of the 2 that had none.", "In 14 random cases with no spin in the narrower cells, VASP's r²SCAN+rVV10 gave the saddles' heights over their two ends within 0.008 eV of this program's on average (1.0% of their mean size), and 0.04 eV at worst."], "search": "The learned potential PET-MAD relaxed 56 starts, and then 32 changes to the lowest. The starts brought the free molecule down onto the layer or into a hole in it, or took its poses from the clean face, so a lower form may lie behind a barrier. Some were set aside, as one of the slab's atoms left its site (4 starts); a spectator rose out of contact with the slab (3 starts); it bonded to a spectator (1 start); two spectators came within bonding distance (1 start). Another learned potential relaxed the lowest again. DFT relaxed 4 of the proposed structures.", "reaction": "SiHCl3(g) → SiHCl3*", "its_energy_eV": {"covered": {"rev-vdW-DF2": -0.38, "r²SCAN+rVV10": -0.4, "optB88-vdW": -0.54, "RPBE": 0.27, "range": "0.81 eV, 204% of their mean size (0.16 eV without RPBE)", "signs": "differ, but only by RPBE's"}, "clean": {"rev-vdW-DF2": -0.37, "r²SCAN+rVV10": -0.38, "optB88-vdW": -0.48, "RPBE": 0.21}}, "rise_from_the_clean_face_eV": {"rev-vdW-DF2": -0.01, "r²SCAN+rVV10": -0.03, "optB88-vdW": -0.06, "RPBE": 0.05, "range": "0.11 eV, of values near zero (0.05 eV without RPBE)", "signs": "differ, but only by RPBE's"}, "in_rev-vdW-DF2": {"bonded": "it lies clear of the slab", "bonded_on_the_clean_face": "no bond to the slab", "bonds_to_the_slab_Å": "none, and the nearest contact is 4.24 Å", "own_bonds_Å": {"Cl1–Si2": 2.05, "Si2–H3": 1.48, "Si2–Cl4": 2.05, "Si2–Cl5": 2.04}, "bader_charge_e": -0.01, "bader_charges_e": {"Cl1": -0.73, "Si2": 2.8, "H3": -0.61, "Cl4": -0.74, "Cl5": -0.73}, "work_function_eV": {"the_layer_alone": 4.3, "with_it": 4.46}, "wavenumbers_cm-1": "22 26 29 36 41 55 166 169 236 465 562 568 756 776 2240", "to_the_nearest_spectators_Å": ["Cl1–H(l) 2.84", "H3–C(l) 2.93", "Cl4–H(l) 3.13"], "structure_Å": "Cl1 0.00 0.00 5.62; Si2 1.38 1.40 5.02; H3 1.10 1.82 3.63; Cl4 3.24 0.56 5.12; Cl5 1.29 3.01 6.28; H(l) -1.40 1.56 3.69; C(l) 2.52 3.88 2.11; H(l) 3.06 -2.38 4.08"}, "notes": ["Some of the clean face's values are from a cell of another width."], "doubts": ["Some of these results are doubtful; see the notes after them."], "notes_on_the_results": {"doubts": ["SiHCl3* on the clean face has a pose 0.34 eV lower in rev-vdW-DF2 that counts as broken, though its Si–H distance is only 2.05 Å, so its energy depends on where a bond is taken to end.", "In rev-vdW-DF2 3 of 5 starts of SiHCl3* on the clean face didn't stay as they were. The lowest of those became SiCl3* + H*, 0.34 eV below the given state, which may be short-lived."]}, "run_times": ["a search for a fragment's layers with the learned potential PET-MAD (216 atoms): 9,488 s on 16 vCPUs (AMD EPYC).", "anneals by molecular dynamics, and relaxations with a learned potential, and not DFT (166 atoms): 108 s on one shared H100.", "relaxations with a learned potential, and not DFT, 2 runs (166 to 171 atoms): 3 to 4 s each on one shared H100.", "rev-vdW-DF2 relaxation of a slab in our DFT code, 8 runs (166 to 171 atoms): 344 to 1,008 s each on 16 vCPUs (AMD EPYC, Intel Xeon).", "rev-vdW-DF2 single point on a slab in our DFT code, with a search for lower electronic states, 4 runs (166 to 171 atoms): 188 to 566 s each on 16 vCPUs (AMD EPYC, Intel Xeon).", "a search for a fragment's poses with the learned potential PET-MAD (101 atoms): 418 s on 16 vCPUs (AMD EPYC).", "a search for a fragment's poses among spectators with the learned potential PET-MAD (171 atoms): 1,676 s on 16 vCPUs (Intel Xeon).", "r²SCAN+rVV10 single point on a slab in our DFT code, with a search for lower electronic states, 2 runs (166 to 171 atoms): 248 to 461 s each on 16 vCPUs (Intel Xeon).", "optB88-vdW single point on a slab in our DFT code, with a search for lower electronic states, 2 runs (166 to 171 atoms): 63 to 206 s each on 16 vCPUs (Intel Xeon).", "RPBE single point on a slab in our DFT code, with a search for lower electronic states, 2 runs (166 to 171 atoms): 48 to 63 s each on 16 vCPUs (AMD EPYC, Intel Xeon).", "rev-vdW-DF2 force constants of an adsorbate by finite differences in our DFT code (171 atoms): 1,002 s on 16 vCPUs (Intel Xeon)."]}